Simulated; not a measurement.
{"formula": "Bi2NiRhO8", "space_group": "P2/m", "property": "altermagnetism and spin splitting", "method": {"name": "r²SCAN+U (U = 2.4 eV on Ni)", "program": "dft", "known_error": "Its classing of a given order agreed with a second analysis for all 137 antiferromagnets in our tests, so it is as sure as the calculated order and structure."}, "notes": ["The values leave out spin–orbit coupling.", "The remaining notes are on the crystal's structure and ground state.", "The magnetic orders were compared without spin–orbit coupling, which is strong on Rh, and can change which is lowest.", "r²SCAN+U can choose the wrong magnetic order, or give one to a crystal that really has none."], "caution": "The crystal's structure or ground state is in some doubt; see the notes after the results.", "structure": {"cell": {"a": 4.673, "b": 6.614, "c": 4.68, "beta": 90.5}, "sites": [["Bi", "2i", 0, 0.2458, 0], ["Ni", "1g", 0.5, 0, 0.5], ["Rh", "1h", 0.5, 0.5, 0.5], ["O", "2m", 0.2047, 0, 0.8001], ["O", "2n", 0.2104, 0.5, 0.7955], ["O", "4o", 0.3132, 0.2589, 0.3194]], "relaxed_in": "r²SCAN+U (U = 2.4 eV on Ni)", "starting_structure": "a calculated one from the Alexandria database"}, "values": {"is_altermagnet": false, "largest_spin_moment_within_a_sphere_μB": 1.64}, "ground_state": {"method": "r²SCAN+U", "program": "dft", "energy_above_hull_meV_per_atom": 73, "magnetic_order": "antiferromagnetic"}, "notes_on_the_results": {"notes": ["In the calculated order, spins are parallel out to 3.31 Å, and opposed in half of the Ni–Ni pairs at 4.68 Å and in half of the Rh–Rh pairs at 4.68 Å. The real crystal's pattern can be another.", "It isn't an altermagnet, since a translation takes one spin's atoms to the other's, which makes the two spins' bands the same at every k-point. None of the orders that were searched is one.", "The remaining notes are on the crystal's structure and ground state.", "The crystal's structure is within 0.1 Å of space group Cmmm.", "The crystal comes out as a metal with its U, which suits insulators: a U favours moments, and an order of charges or orbitals that would open a gap can be missed."]}}